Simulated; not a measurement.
{"formula": "Hf2BiSb", "space_group": "P4mm", "property": "Bader charges", "method": {"name": "r²SCAN, with Bader's analysis of the density", "program": "our DFT code", "known_error": "In our tests on over 100 crystals, our DFT code's and VASP's mean charges of an element differed by 0.01 e in the median, and by about 0.3 e at most, in perchlorates, where our DFT code's match a calculation with all the electrons."}, "notes": ["A Bader charge is not an oxidation state: in a salt it's usually smaller, and in an alloy it also counts how the atoms share the space.", "Our own script averages the atoms' charges, and gives any maximum of the density on a bond between two like atoms of a non-metal or metalloid to those atoms.", "Electrons between the atoms, as in an electride, count as an atom's unless the density has a maximum there.", "The values leave out spin–orbit coupling."], "structure": {"cell": {"a": 3.826, "c": 6.892}, "sites": [["Hf", "1a", 0, 0, 0], ["Hf", "1b", 0.5, 0.5, 0.2682], ["Bi", "1a", 0, 0, 0.4514], ["Sb", "1b", 0.5, 0.5, 0.8392]], "relaxed_in": "r²SCAN", "starting_structure": "a calculated one from the Alexandria database"}, "values": {"mean_charges_e": {"Hf": 1.14, "Bi": -1.03, "Sb": -1.25}, "mean_basin_volumes_Å3": {"Hf": 17.8, "Bi": 33.0, "Sb": 32.3}}, "ground_state": {"method": "r²SCAN", "program": "our DFT code", "energy_above_hull_meV_per_atom": 85, "magnetic_order": "none"}, "repeats": [{"of": "Bader's analysis", "report": ["The program critic2 divided VASP's r²SCAN density of our DFT code's structure among the atoms by Bader's method.", "Bader charges, in e, as each element's mean: Hf +1.10, Bi −1.00 and Sb −1.20."]}], "run_times": {"this_property": ["Our DFT code, r²SCAN single point with Bader charges (4 atoms, 2,016 k-points): 34 s on 4 vCPUs (AMD EPYC)."]}}